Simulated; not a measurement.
{"formula": "ZrGeMoO6", "space_group": "P4_2nm", "property": "relaxed structure and formation energy", "method": {"name": "r²SCAN+U (U = 2.7 eV on Mo)", "program": "dft", "known_error": "On oxides and halides with a U in our tests, it missed measured formation enthalpies by 0.03 eV per atom and volumes by 1% on average. Its competing phases and elements may have used any of our builds. Put on one zero, their energies agreed within 0.13 meV per atom in nine of ten, but about one magnetic run in fifty ended in another state."}, "notes": ["A learned potential took the relaxation's first steps, and DFT finished it. No distortion of lower symmetry was looked for, except any that an order of spins or orbitals brings, so the crystal may be unstable against one.", "The hull is built from a list of measured and predicted phases of these elements, in the same method. Most of those were relaxed by a learned potential and then loosely by DFT, which in a few left the potential's cell as it was.", "The energies of the metals with a U, and of O₂, F₂ and Cl₂, each have a shift that is fitted to measured formation enthalpies.", "A label such as O1 counts that element's sites, in the structure's order.", "Our list of phases has no other structure of this formula, so none was compared.", "Its gap is called direct or indirect in the zone of the magnetic cell, which is twice as large as the crystal's primitive cell and folds its bands.", "The gap in r²SCAN+U may be too narrow, but a U on Mo or W can also open a gap in a crystal that is really a metal.", "r²SCAN+U can choose the wrong magnetic order, or give one to a crystal that really has none."], "caution": "Some of these results are doubtful; see the notes after them.", "values": {"formation_energy_eV_per_atom": -2.522, "energy_above_hull_meV_per_atom": 95, "band_gap_eV": 1.5, "gap_is_direct": false, "least_direct_gap_eV": 1.53, "density_g_per_cm3": 5.85, "volume_Å3_per_atom": 11.21, "magnetic_order": "antiferromagnetic", "kind_of_order_is_decided_in_this_method": true, "net_moment_μB_per_formula_unit": 0.0, "dimensions_of_bonding": 3, "is_polar": true, "nearest_neighbours_Å": {"Ge–O": 1.9, "Mo–O": 2.02, "Zr–O": 2.07}, "neighbours": {"Zr": "6 O (4 at 2.07 and 2 at 2.13 Å) [ZrO₆ octahedron, angles 74 to 100°]", "Ge": "6 O (4 at 1.90 and 2 at 1.93 Å) [GeO₆ octahedron, angles 80 to 98°]", "Mo": "6 O (2 at 2.02, 2 at 2.05 and 2 at 2.07 Å) [MoO₆ octahedron, angles 73 to 101°]", "O1": "1 Ge at 1.90 Å, 1 Mo at 2.05 Å and 1 Zr at 2.07 Å", "O2": "1 Ge at 1.93 Å, 1 Mo at 2.02 Å and 1 Zr at 2.13 Å", "O3": "1 Ge at 1.90 Å, 1 Mo at 2.07 Å and 1 Zr at 2.07 Å"}, "shortest_distances_of_other_pairs_Å": {"Zr–Mo": 3.05, "Ge–Mo": 3.1, "Zr–Ge": 3.14}, "lowest_mixture_of_other_formulas": [{"formula": "ZrGeO4", "space_group": "I4_1/a", "share_of_atoms": 0.667, "formation_energy_eV_per_atom": -2.899, "structure_is_from": "the Materials Project"}, {"formula": "MoO2", "space_group": "P4_2/mnm", "share_of_atoms": 0.333, "formation_energy_eV_per_atom": -2.052, "structure_is_from": "the Materials Project"}], "energy_above_that_mixture_meV_per_atom": 95}, "structure": {"cell": {"a": 4.662, "c": 9.286}, "sites": [["Zr", "2a", 0, 0, 0], ["Ge", "2a", 0, 0, 0.3377], ["Mo", "2a", 0, 0, 0.6719], ["O", "4c", 0.1856, 0.1856, 0.4945], ["O", "4c", 0.1943, 0.1943, 0.1827], ["O", "4c", 0.2125, 0.2125, 0.8356]], "relaxed_in": "r²SCAN+U (U = 2.7 eV on Mo)", "before_relaxation": {"source": "a calculated one from the Alexandria database", "space_group": "P4_2nm", "cell": {"a": 4.734, "c": 9.412}, "sites": [["Zr", "2a", 0, 0, 0], ["Ge", "2a", 0, 0, 0.338], ["Mo", "2a", 0, 0, 0.6721], ["O", "4c", 0.1857, 0.1857, 0.4948], ["O", "4c", 0.1931, 0.1931, 0.1824], ["O", "4c", 0.2118, 0.2118, 0.8364]]}}, "notes_on_the_results": {"notes": ["Through its 6 O, Zr shares edges with 1 Ge and 1 Mo, and corners with 4 Ge and 4 Mo. Through its 6 O, Ge shares edges with 1 Zr and 1 Mo, and corners with 4 Zr and 4 Mo. Through its 6 O, Mo shares edges with 1 Zr and 1 Ge, and corners with 4 Zr and 4 Ge.", "The formation energy is relative to ω-Zr (not its usual form), diamond Ge, Mo's fitted energy and O₂'s fitted energy.", "Occupations of the d shells' natural orbitals, out of 1 for each spin, with U = 2.7 eV on Mo: Mo, majority 0.97, 0.96, 0.35 × 2, 0.28 and minority 0.32 × 2, 0.20, 0.17, 0.11.", "The electrons with a U may settle in several states, and this is the lowest that a search found in this cell."]}, "run_times": {"relaxation_and_ground_state": ["The learned potential PET-MAD, first guess at the structure, which DFT may not use (18 atoms): 13 s on 4 vCPUs (Intel Xeon).", "r²SCAN+U single point, 13 runs: from 10 s (18 atoms, 75 k-points, light settings) to 46 s (18 atoms, 200 k-points, spin-polarised) on 4 vCPUs (AMD EPYC), summing to 5.8 min.", "r²SCAN+U single point, 5 runs (36 atoms, spin-polarised): from 15 s (32 k-points, light settings) to 29 s (100 k-points) on 16 vCPUs (AMD EPYC), summing to 1.8 min.", "r²SCAN+U search for the lowest filling of the orbitals, 2 runs (spin-polarised, light settings): 33 s (36 atoms, 9 k-points) and 2.8 min (18 atoms, 18 k-points) on 4 vCPUs (AMD EPYC).", "r²SCAN+U relaxation (18 atoms, 100 k-points, spin-polarised, 7 steps): 23 s on 16 vCPUs (AMD EPYC).", "r²SCAN+U relaxation (18 atoms, 75 k-points, 8 steps): 30 s on 4 vCPUs (AMD EPYC).", "r²SCAN+U single point with band energies, 3 runs (36 atoms, 100 k-points, spin-polarised): from 39 s (bands at 15 k-points) to 52 s (bands at 41 k-points) on 16 vCPUs (AMD EPYC), summing to 2.4 min.", "Together these used 1.9 vCPU-hours."]}}